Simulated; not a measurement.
{"formula": "CsRb4KSb2", "space_group": "P-6m2", "property": "Bader charges", "method": {"name": "r²SCAN+rVV10, with Bader's analysis of the density", "program": "our DFT code", "known_error": "In our tests on over 100 crystals, our DFT code's and VASP's mean charges of an element differed by 0.01 e in the median, and by about 0.3 e at most, in perchlorates, where our DFT code's match a calculation with all the electrons."}, "notes": ["Sites are numbered by element in the order of the structure's list, and are given only where an element's atoms differ by 0.05 e or more.", "A Bader charge is not an oxidation state: in a salt it's usually smaller, and in an alloy it also counts how the atoms share the space.", "Our own script averages the atoms' charges, and gives any maximum of the density on a bond between two like atoms of a non-metal or metalloid to those atoms.", "The values leave out spin–orbit coupling."], "caution": "The crystal's structure or ground state is in some doubt; see the notes after the results.", "structure": {"cell": {"a": 6.336, "c": 11.086}, "sites": [["Cs", "1a", 0, 0, 0], ["Rb", "2h", "1/3", "2/3", 0.3332], ["Rb", "2i", "2/3", "1/3", 0.1651], ["K", "1b", 0, 0, 0.5], ["Sb", "1c", "1/3", "2/3", 0], ["Sb", "1f", "2/3", "1/3", 0.5]], "relaxed_in": "r²SCAN+rVV10", "starting_structure": "a calculated one from the Open Quantum Materials Database"}, "values": {"mean_charges_e": {"Cs": 0.6, "Rb": 0.68, "K": 0.71, "Sb": -2.01}, "charges_of_unlike_sites_e": {"Sb1": -1.96, "Sb2": -2.07}, "mean_basin_volumes_Å3": {"Cs": 44.6, "Rb": 35.8, "K": 29.2, "Sb": 79.6}}, "ground_state": {"method": "r²SCAN+rVV10", "program": "our DFT code", "energy_above_hull_meV_per_atom": 41, "magnetic_order": "none"}, "notes_on_the_results": {"notes": ["The basins leave out 2% of the cell, where the density is under 0.001 electrons per bohr³.", "The remaining notes are on the crystal's structure and ground state.", "In r²SCAN+rVV10, a gap as narrow as this crystal's is often half the real one, or less."]}, "run_times": {"this_property": ["Our DFT code, r²SCAN+rVV10 single point with Bader charges (8 atoms, 144 k-points): 44 s on 4 vCPUs (Intel Xeon)."]}}